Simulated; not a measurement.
{"formula": "C10H13Cl2NO4", "space_group": "P-1", "property": "Bader charges", "method": {"name": "r²SCAN+rVV10, with Bader's analysis of the density", "program": "our DFT code", "known_error": "In our tests on over 100 crystals, our DFT code's and VASP's mean charges of an element differed by 0.01 e in the median, and by about 0.3 e at most, in perchlorates, where our DFT code's match a calculation with all the electrons."}, "notes": ["Sites are numbered by element in the order of the structure's list, and are given only where an element's atoms differ by 0.05 e or more.", "A Bader charge is not an oxidation state: in a salt it's usually smaller, and in an alloy it also counts how the atoms share the space.", "Our own script averages the atoms' charges, and gives any maximum of the density on a bond between two like atoms of a non-metal or metalloid to those atoms."], "caution": "The crystal's structure or ground state is in some doubt; see the notes after the results.", "values": {"mean_charges_e": {"C": 0.43, "H": 0.16, "O": -1.19, "N": -1.12, "Cl": -0.23}, "charges_of_unlike_sites_e": {"C1": -0.03, "C2": 0.3, "C3": 1.02, "C4": 0.9, "C5": -0.01, "C6": 0.29, "C7": 0.11, "C8": 0.04, "C9": 0.66, "C10": 0.98, "H1": 0.5, "H2": 0.01, "H3": 0.06, "H4": 0.06, "H5": 0.49, "H6": 0.01, "H7": 0.04, "H8": 0.06, "H9": 0.07, "H10": 0.03, "H11": 0.06, "H12": 0.05, "H13": 0.66, "O1": -1.16, "O2": -1.22, "O3": -1.2, "O4": -1.2}, "mean_basin_volumes_Å3": {"C": 8.3, "H": 5.4, "O": 16.3, "N": 10.2, "Cl": 28.4}}, "structure": {"cell": {"a": 8.922, "b": 8.935, "c": 9.341, "alpha": 101.33, "beta": 115.95, "gamma": 109.1}, "sites": [["C", "2i", 0.0434, 0.3324, 0.3171], ["C", "2i", 0.1233, 0.6318, 0.7465], ["C", "2i", 0.2206, 0.893, 0.4438], ["C", "2i", 0.2615, 0.8792, 0.2983], ["C", "2i", 0.2404, 0.3721, 0.0191], ["C", "2i", 0.2764, 0.4919, 0.9306], ["C", "2i", 0.2766, 0.0618, 0.5582], ["C", "2i", 0.346, 0.031, 0.2819], ["C", "2i", 0.3608, 0.2052, 0.5372], ["C", "2i", 0.4001, 0.1957, 0.3952], ["H", "2i", -0.0033, 0.4419, 0.811], ["H", "2i", 0.0301, 0.2401, 0.2105], ["H", "2i", 0.049, 0.277, 0.412], ["H", "2i", 0.1127, 0.5421, 0.6407], ["H", "2i", 0.1506, 0.633, 0.9807], ["H", "2i", 0.1119, 0.2501, 0.9275], ["H", "2i", 0.1748, 0.452, 0.3788], ["H", "2i", 0.2573, 0.7488, 0.8125], ["H", "2i", 0.274, 0.4288, 0.8166], ["H", "2i", 0.2277, 0.432, 0.1241], ["H", "2i", 0.3573, 0.3429, 0.0762], ["H", "2i", 0.4113, 0.609, 1.0193], ["H", "2i", 0.4593, 0.4472, 0.5973], ["O", "2i", 0.1373, 0.7585, 0.4513], ["O", "2i", 0.2111, 0.7295, 0.2031], ["O", "2i", 0.4087, 0.3598, 0.6367], ["O", "2i", 0.4767, 0.3348, 0.3875], ["N", "2i", 0.1278, 0.5485, 0.8708], ["Cl", "2i", 0.2265, 0.0774, 0.7171], ["Cl", "2i", 0.3812, 0.0188, 0.113]], "relaxed_in": "r²SCAN+rVV10", "starting_structure": "a measured one from the Crystallography Open Database"}, "ground_state": {"method": "r²SCAN+rVV10", "program": "our DFT code", "energy_above_hull_meV_per_atom": 259, "magnetic_order": "none"}, "notes_on_the_results": {"notes": ["The remaining notes are on the crystal's structure and ground state.", "The crystal's relaxation moved far from the starting structure.", "Its volume ends 10% smaller than in the measured structure from which it began. The calculation leaves out thermal and zero-point expansion.", "In our tests on crystals of molecules, so narrow a gap in r²SCAN+rVV10 was typically 25 to 40% narrower than HSE06's, which may itself be too narrow."]}, "run_times": {"this_property": ["Our DFT code, r²SCAN+rVV10 single point with Bader charges (60 atoms, 72 k-points): 27 s on 16 vCPUs (AMD EPYC)."]}}